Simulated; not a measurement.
{"formula": "Y3Sc3RuTe2", "space_group": "P-62m", "property": "magnetic moments under pressure", "method": {"name": "r²SCAN, from cells of slightly less and more volume with the shape and atoms relaxed, at 0 K", "program": "dft", "known_error": "In our tests of r²SCAN on three strongly magnetic metals, the net moment's fall with pressure was within 12% of the measured one in two of them, but three times too small in YFe₂, and in 29 crystals whose d ln m/d ln V was 1 or more, another meta-GGA found no magnetic order in half, and typically differed by a factor of two in the rest."}, "notes": ["The values leave out spin–orbit coupling."], "caution": "Some of these results are doubtful; see the notes after them.", "structure": {"cell": {"a": 7.982, "c": 4.014}, "sites": [["Y", "3f", 0.3909, 0, 0], ["Sc", "3g", 0.7732, 0, 0.5], ["Ru", "1a", 0, 0, 0], ["Te", "2d", "1/3", "2/3", 0.5]], "relaxed_in": "r²SCAN", "starting_structure": "a calculated one from the Open Quantum Materials Database"}, "values": {"log_moment_slope_with_log_volume": 4.24, "hydrostatic_bulk_modulus_GPa": 67.9}, "ground_state": {"method": "r²SCAN", "program": "dft", "energy_above_hull_meV_per_atom": 0, "magnetic_order": "ferromagnetic", "kind_of_order_is_decided_in_this_method": false}, "notes_on_the_results": {"notes": ["With 2% less and more volume (steps of 0.02 in ln V), and the shape and atoms relaxed, in the same magnetic order, the pressure changes by +1.41 and −1.31 GPa, which is a bulk modulus of 67.9 GPa. Each 1% of volume changes a by 0.34% and c by 0.32%.", "The integral of the spin density's size, which is 0.10 μB per atom, changes by −8.84% when squeezed and by +8.11% when stretched, so d ln m/d ln V is 4.24. The net moment changes by −0.068 and +0.063 μB per formula unit.", "Its elastic constants didn't settle whether the structure is mechanically stable, and these results are for it with its symmetry kept.", "The remaining notes are on the crystal's structure and ground state.", "The magnetic order is undecided, since a rougher run with opposed spins, which are slight within the atomic spheres, ended near or below parallel spins and wasn't followed up. DFT often gives a metal weak moments that the real one lacks, so this one's may not be real."]}, "run_times": {"this_property": ["r²SCAN relaxation in a fixed cell, 5 runs (9 atoms, 588 k-points, spin-polarised): from 30 s (2 steps) to 50 s (3 steps) on 16 vCPUs (AMD EPYC), summing to 3.2 min."]}}